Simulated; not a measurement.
{"formula": "CuInO2", "space_group": "R-3m", "property": "point defect", "of": {"defect": "O vacancy"}, "method": {"name": "DD-RSH-CAM supercell at one k-point, with the atoms held where r²SCAN left them after a search in PBEsol, and corrected for its size", "program": "VASP 6.6.1, with our DFT code for the band gap and the permittivities, and pydefect 0.10.1 for the correction", "known_error": "Seven anion vacancies' levels were 0.2 eV from measured ones on average."}, "notes": ["Charges from +2 to 0 were calculated, in a supercell of 64 atoms whose images lie 9.6 Å apart. There, at one mean-value k-point, away from Γ, VASP relaxed six defect structures with PBEsol, and then, with r²SCAN, the best at each charge that the defect held. A relaxation stops, often at its first step in the second functional, once it is predicted to gain under 4 meV more in the first or 8 meV in the second, and that gain is counted. One that runs out of steps may have up to 50 meV left. The size correction (after Kumagai and Oba) uses a static permittivity of 6.7 to 9.0 by axis.", "The remaining notes are on the crystal's structure and ground state.", "r²SCAN binds monovalent Cu in oxides too weakly against divalent Cu and the metal, by about 0.1 eV for each Cu atom in our test against measurement. So it makes Cu₂O unstable against CuO and Cu, though the real one is stable.", "r²SCAN puts Cu's and Ag's filled d levels too high, so such a compound's gap is typically 0.8 to 1.5 eV too narrow, and can close."], "caution": "Some of these results are doubtful; see the notes after them.", "structure": {"cell": {"a": 3.307, "c": 17.318}, "sites": [["Cu", "3a", 0, 0, 0], ["In", "3b", 0, 0, 0.5], ["O", "6c", 0, 0, 0.1056]], "relaxed_in": "r²SCAN", "starting_structure": "a measured one from the Crystallography Open Database"}, "values": {"host_band_gap_eV": 2.49, "stable_charges": [0], "further_charges_may_be_stable": true, "transition_levels": []}, "ground_state": {"method": "r²SCAN", "program": "our DFT code", "energy_above_hull_meV_per_atom": 21, "magnetic_order": "none"}, "notes_on_the_results": {"notes": ["VASP then ran DD-RSH-CAM on one of the defect's structures and on the perfect cell, with the atoms held. Those are the states that were stable in r²SCAN or might become so, and the hybrid hasn't tested any other charge. The valence-band top is the perfect cell's highest level, moved by r²SCAN's step from its k-point to the true top, and the gap of 2.5 eV is DD-RSH-CAM's by our DFT code. DD-RSH-CAM's share of exact exchange falls from 100% at short range to 20% at long range, which is the inverse of the crystal's electronic permittivity, and is half way between at 0.4 Å. In our tests DD-RSH-CAM gives Cu₂O its measured gap, but makes those of CuCl, CuBr and CuI 0.5 to 0.8 eV too wide.", "The defect is neutral at every Fermi level, with no level found in the gap. No positive state was found to be stable in the gap. No negative state was found to be stable in the gap.", "Counting from the valence-band top, the study from r²SCAN's energies, in HSE06's gap of 1.7 eV, has no level in the gap.", "At a charge of 0, its nearest Cu (at first 1.83 Å away) moves about 0.4 Å inwards, and its 3 nearest In (at first 2.18 Å away) move about 0.1 Å inwards.", "No run was made at a negative charge, since the search stops where PBEsol shows no level of the defect's own for more electrons, so such a state isn't ruled out."]}, "run_times": {"this_property": ["Our DFT code, r²SCAN DFPT permittivity and Born charges with their ground state (4 atoms, 500 k-points, further k-points of its own for the field's response): 21 s on 4 vCPUs (AMD EPYC).", "Our DFT code, RPA@r²SCAN dielectric matrix at one q-point with its ground state (4 atoms, 16 k-points, 491 empty bands, 150 eV screening cutoff): 3 s on 4 vCPUs (AMD EPYC).", "Our DFT code, DD-RSH-CAM single point (4 atoms, 256 k-points): 18 s on 16 vCPUs (AMD EPYC).", "Our DFT code, DD-RSH-CAM's screened stand-in single point with band energies (4 atoms, 256 k-points, bands at 2 k-points): 28 s on 16 vCPUs (AMD EPYC).", "Our DFT code, r²SCAN single point (4 atoms, 196 k-points): 5 s on 4 vCPUs (AMD EPYC).", "Our DFT code, HSE06 single point with band energies (4 atoms, 256 k-points, bands at 2 k-points): 20 s on 16 vCPUs (AMD EPYC).", "Our DFT code, r²SCAN single point with band energies (4 atoms, 432 k-points, bands at 4 k-points): 5 s on 4 vCPUs (AMD EPYC).", "Our DFT code, r²SCAN DFPT Γ-point phonons, permittivity and Born charges with their ground state (4 atoms, 500 k-points, further k-points of its own for the field's response): 23 s on 16 vCPUs (AMD EPYC).", "pydefect, finite-size charge corrections, 3 runs: 2 to 3 s each on 4 vCPUs (AMD EPYC), summing to 8 s.", "Its runs, timed or not, include those on the perfect crystal, and the semilocal search for the defect's structures."]}}